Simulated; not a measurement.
{"formula": "ZrP2", "space_group": "Pnma", "property": "surface energy and work function", "of": {"face": "(2 1 0)", "termination": "Zr, with 2 P at 0.34 Å beneath it as cut"}, "method": {"name": "r²SCAN on a slab", "program": "dft", "known_error": "In our r²SCAN tests, work functions were 0.2 eV too low on average and up to 0.7 (37 faces of 16 crystals), and five elements' mean surface energies within 21% of measurement; compounds' are untested."}, "notes": ["The surface stress is rough: in our test on one face of a metal, it went from 0.8 to 1.9 N/m with the mesh and the thickness.", "The cut breaks 18.9 Zr–P (2.71 to 2.76 Å) and 2.4 P–P (2.36 Å) bonds per nm², besides 4.7 P–P (2.77 Å) contacts, for the two new faces together.", "The slab is bare and stoichiometric. A learned potential (PET-OMat) chose its cut and starting positions, from which r²SCAN relaxed it. A reconstruction may have been missed, and no other thickness was tried."], "values": {"surface_energy_J_per_m2": 1.14, "work_function_eV": 4.12, "tensile_surface_stress_averaged_over_directions_N_per_m": 0.9, "outer_atoms_move_out_from_slab_middle_A": {"Zr": -0.36}}, "structure": {"cell": {"a": 6.516, "b": 3.526, "c": 8.794}, "sites": [["Zr", "4c", 0.2186, 0.25, 0.1623], ["P", "4c", 0.097, 0.25, 0.8545], ["P", "4c", 0.108, 0.25, 0.4606]], "relaxed_in": "r²SCAN", "starting_structure": "a measured one from the Crystallography Open Database", "slab": {"atoms": 60, "thickness_A": 12.0, "surface_cell": {"a": 8.79, "b": 9.6, "gamma": 90.0}}}, "ground_state": {"method": "r²SCAN", "program": "dft", "energy_above_hull_meV_per_atom": 0, "magnetic_order": "none"}, "run_times": {"this_property": ["The learned potential PET-OMat, first guess at the structure, which DFT may not use (12 atoms): 9 s on 4 vCPUs (AMD EPYC).", "The learned potential PET-OMat, screening and relaxations of candidate slabs, 3 runs (at most 112 atoms): from 41 s (1 face) to 3.9 min (14 faces) on 16 vCPUs (Intel Xeon), summing to 5.5 min.", "r²SCAN relaxation in a fixed cell, 3 runs (cell with vacuum): from 39 s (24 atoms, 55 k-points, 7 steps) to 68 s (60 atoms, 20 k-points, 6 steps) on 16 vCPUs (AMD EPYC), summing to 2.6 min.", "r²SCAN single point, 6 runs: from 13 s (12 atoms, 1,120 k-points) to 60 s (60 atoms, 42 k-points, cell with vacuum) on 16 vCPUs (AMD EPYC), summing to 2.9 min.", "Together these used 3.0 vCPU-hours.", "These runs were for 3 cuts of its faces together."]}}